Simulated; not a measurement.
{"formula": "LaCdSbO", "space_group": "P4/nmm", "property": "Bader charges", "method": {"name": "r²SCAN, with Bader's analysis of the density", "program": "our DFT code", "known_error": "In our tests on over 100 crystals, our DFT code's and VASP's mean charges of an element differed by 0.01 e in the median, and by about 0.3 e at most, in perchlorates, where our DFT code's match a calculation with all the electrons."}, "notes": ["A Bader charge is not an oxidation state: in a salt it's usually smaller, and in an alloy it also counts how the atoms share the space.", "Our own script averages the atoms' charges, and gives any maximum of the density on a bond between two like atoms of a non-metal or metalloid to those atoms.", "The values leave out spin–orbit coupling.", "The remaining notes are on the crystal's structure and ground state.", "With spin–orbit coupling a gap in r²SCAN is usually too narrow, so it needn't be nearer the real one than the gap without."], "caution": "The crystal's structure or ground state is in some doubt; see the notes after the results.", "structure": {"origin_choice": 2, "cell": {"a": 4.348, "c": 9.797}, "sites": [["La", "2c", 0.25, 0.25, 0.3878], ["Cd", "2a", 0.75, 0.25, 0], ["Sb", "2c", 0.25, 0.25, 0.8032], ["O", "2b", 0.75, 0.25, 0.5]], "relaxed_in": "r²SCAN", "starting_structure": "a calculated one, made by putting other elements into a structure from the Materials Project or the Crystallography Open Database and relaxing it with the learned potential PET-OMat"}, "values": {"mean_charges_e": {"La": 2.01, "Cd": 0.3, "Sb": -0.94, "O": -1.37}, "mean_basin_volumes_Å3": {"La": 21.0, "Cd": 21.1, "Sb": 36.3, "O": 14.2}}, "ground_state": {"method": "r²SCAN", "program": "our DFT code", "energy_above_hull_meV_per_atom": 0, "magnetic_order": "none"}, "notes_on_the_results": {"notes": ["The remaining notes are on the crystal's structure and ground state.", "Without spin–orbit coupling, a narrow gap in r²SCAN of a compound of Sb, Te, Hg or Tl can be too wide as well as too narrow."]}, "run_times": {"this_property": ["Our DFT code, r²SCAN single point with Bader charges (8 atoms, 196 k-points): 11 s on 4 vCPUs (AMD EPYC)."]}}